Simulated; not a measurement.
{"formula": "BaCo2P4", "space_group": "I4/mmm", "property": "magnetic moments under pressure", "method": {"name": "r²SCAN, from cells of slightly less and more volume with the shape and atoms relaxed, at 0 K", "program": "dft", "known_error": "In our tests of r²SCAN on three strongly magnetic metals, the net moment's fall with pressure was within 12% of the measured one in two of them, but three times too small in YFe₂, and in 29 crystals whose d ln m/d ln V was 1 or more, another meta-GGA found no magnetic order in half, and typically differed by a factor of two in the rest."}, "notes": ["The remaining notes are on the crystal's structure and ground state.", "r²SCAN puts the magnetic metals Cr, Fe and Co too low in energy beside many of their compounds, so one that has been made can seem unstable, most of all where that element is among its competing phases.", "r²SCAN can give a metal moments that are too large, or that the real one lacks, and can choose the wrong order."], "caution": "The crystal's structure or ground state is in some doubt; see the notes after the results.", "values": {"log_moment_slope_with_log_volume": 4.18, "hydrostatic_bulk_modulus_GPa": 109}, "structure": {"cell": {"a": 6.584, "c": 5.563}, "sites": [["Ba", "2a", 0, 0, 0], ["Co", "4d", 0, 0.5, 0.25], ["P", "8j", 0.2536, 0.5, 0]], "relaxed_in": "r²SCAN", "starting_structure": "a calculated one from the Alexandria database"}, "ground_state": {"method": "r²SCAN", "program": "dft", "energy_above_hull_meV_per_atom": 69, "magnetic_order": "antiferromagnetic", "kind_of_order_is_decided_in_this_method": false}, "notes_on_the_results": {"notes": ["With 2% less and more volume (steps of 0.02 in ln V), and the shape and atoms relaxed, in the same magnetic order, the pressure changes by +2.30 and −2.07 GPa, which is a bulk modulus of 109 GPa. Each 1% of volume changes a by 0.33% and c by 0.35%.", "The integral of the spin density's size, which is 0.23 μB per atom, changes by −7.93% when squeezed and by +8.80% when stretched, so d ln m/d ln V is 4.18.", "The remaining notes are on the crystal's structure and ground state.", "The magnetic order is undecided, since the lowest states are too close to rank with confidence."]}, "run_times": {"this_property": ["r²SCAN relaxation in a fixed cell, 6 runs (14 atoms, 360 k-points, spin-polarised): from 19 s to 33 s (both of those: 3 steps) on 16 vCPUs, summing to 2.3 min."]}}